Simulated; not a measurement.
{"formula": "AuGeBi", "space_group": "C2", "property": "electric field gradients and quadrupole couplings", "method": {"name": "r²SCAN+rVV10", "program": "dft", "known_error": "These runs use's own PAW data, which differ from the ground state's."}, "notes": ["Spin–orbit coupling is left out, which can move the gradients at and beside Au and Bi. In our tests it moved some heavy elements' by next to nothing, and Bi's in Bi₂Se₃ by over half."], "caution": "Some of these results are doubtful; see the notes after them.", "structure": {"cell": {"a": 7.473, "b": 6.778, "c": 6.787, "beta": 116.32}, "sites": [["Au", "4c", 0.244, 0, 0.2762], ["Ge", "4c", 0.1843, 0.8408, 0.5725], ["Bi", "4c", 0.2246, 0.6224, 0.1031]], "relaxed_in": "r²SCAN+rVV10", "starting_structure": "a guess, made by putting other elements into another crystal's structure, and relaxing or resizing it with learned potentials"}, "values": {"sites": {"Au": {"Vzz_1e21_V_per_m2": 29.1, "asymmetry": 0.17, "isotope": "197Au", "quadrupole_coupling_size_MHz": 385, "highest_NQR_line_MHz": 193}, "Ge": {"Vzz_1e21_V_per_m2": 7.16, "asymmetry": 0.18, "isotope": "73Ge", "quadrupole_coupling_size_MHz": 33.9, "highest_NQR_line_MHz": 5.64}, "Bi": {"Vzz_1e21_V_per_m2": 12.7, "asymmetry": 0.4, "Vzz_axis": "towards a neighbouring Bi", "isotope": "209Bi", "quadrupole_coupling_size_MHz": 130, "highest_NQR_line_MHz": 21.4}}}, "ground_state": {"method": "r²SCAN+rVV10", "program": "dft", "energy_above_hull_meV_per_atom": 87, "magnetic_order": "none"}, "notes_on_the_results": {"notes": ["The gradients are for atoms at rest. Vzz is the tensor's principal value of largest size. A coupling is the size of eQVzz/h, for the isotope's tabulated quadrupole moment Q (Stone, IAEA, INDC(NDS)-0833, 2021, and for Bi arXiv:2503.19488).", "By Löwdin's projections in the DFT code, Bi's p orbital along the axis of Vzz holds 1.03 electrons, and the two across it 1.10 each on average. These counts move charge from anions to cations, so they compare only between sites with like neighbours, and to about 0.03 electron. In our tests an imbalance of under 0.2 electron followed the gradient poorly.", "The gradient at Au is less sure than the known error says. Those of linear gold(I) were 11 to 38% too small, and those of square-planar gold(III) up to 1.9 mm/s off, most of all where the measured one is near zero.", "At Au and Ge, a coarser mesh of k-points may change the gradient by up to a quarter, or by 0.04 × 10²¹ V/m² where it is small."]}, "run_times": {"this_property": ["r²SCAN+rVV10 single point with electric field gradients (6 atoms, 2,592 k-points): 39 s on 16 vCPUs (Intel Xeon).", "r²SCAN+rVV10 single point with electric field gradients on a coarser k-mesh as a check (6 atoms, 1,350 k-points): 2.7 min on 4 vCPUs (Intel Xeon).", "r²SCAN+rVV10 single point (6 atoms, 576 k-points): 21 s on 16 vCPUs (Intel Xeon).", "Together these used 27 vCPU-minutes."]}}